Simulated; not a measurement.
{"material": "amorphous Ga₄₀In₃₂Zn₂₈ oxide", "family": "amorphous oxide semiconductors", "design": {"base": "Zn", "second": "In", "second_percent": 32, "third": "Ga", "third_percent": 40, "fourth": null, "fourth_percent": 0}, "nominal_atomic_percent": {"Ga": 16.95, "In": 13.56, "O": 57.63, "Zn": 11.86}, "method": "One cell of this glass, which learned potentials quenched from the melt and DFT then relaxed. One cell's values scatter about the glass's. Springs kept the hot anions from pairing. So fast a quench leaves more disorder than a real glass has, and the composition may really crystallise or unmix. VASP then calculated the cells in r²SCAN+rVV10 at one k-point, without spin. A learned potential proposes how the ions follow a strain or a field, and directions in which it slides are pinned. That can leave one cell's modulus a fifth too high. The moduli are Voigt's averages, an upper bound. Neighbours are counted within 1.32 times the cation's usual distance to its three nearest anions, and their means are over the cations. The mean bond length averages each kind of bond's median. The formation energy is from the elements' crystals and molecules, with no correction. The electrons' responses are plain r²SCAN's. The spectrum is of independent electrons on a finer mesh, with the empty bands raised by HSE06's shift. Tauc's line is fitted where α is 30,000 to 200,000 per cm, and no gap is given where it ends well below the cells' lowest transitions. The index is at 633 nm, from ε∞ in a finite field, with that spectrum's dispersion.", "check_against_measurements": {"summary": "Against measurements on dense films and bulk glasses of oxides and oxynitrides, this method's mean error, and its root-mean-square error in a change, were: density 1% low and 5% (45 cases); Young's modulus 18% low and 21% (29 cases); index 1% high and 3% (34 cases); dielectric constant κ 3% low and 37% (76 cases); Tauc gap 13% low and 23% (31 cases, and 1 with no value). Over amorphous materials of all sorts, they were 1% high and 2% for 50 bond lengths, and 1% high and 13% for 53 coordination numbers. No formation energy or thermal conductivity was compared.", "properties": {"density": {"bar": "met", "least_change_taken_as_resolved": "12%"}, "Young's modulus": {"bar": "missed, with an error in a change of 21% (23% among films), against a bar of 11% and 64% for predicting no change", "least_change_taken_as_resolved": "26%"}, "refractive index": {"bar": "missed, with an error in a change of 4.1% among films, against a bar of 3.5% and 19% for predicting no change", "least_change_taken_as_resolved": "7%"}, "dielectric constant κ": {"bar": "missed, with an error in a change of 37% (45% among films), against a bar of 15% and 90% for predicting no change", "least_change_taken_as_resolved": "57%"}, "mean bond length": {"bar": "missed, with an error in a change of 2.7% among films, against a bar of 2% and 22% for predicting no change", "least_change_taken_as_resolved": "4%"}, "mean coordination number": {"bar": "missed, with an error in a change of 13% (15% among films), against a bar of 10% and 69% for predicting no change", "least_change_taken_as_resolved": "17%"}}}, "atoms_in_the_cell": {"Ga": 16, "In": 14, "O": 57, "Zn": 12}, "density_g_per_cm3": 5.623, "youngs_modulus_gpa": 92.681, "mean_coordination": 4.595, "mean_bond_length_angstrom": 1.994, "formation_energy_ev_per_atom": -1.775, "bulk_modulus_gpa": 92.354, "shear_modulus_gpa": 34.771, "failures": [], "structure_from_the_learned_potential": {"cubic_cell_side_angstrom": 10.972, "positions_angstrom": {"Ga": [[9.403, 7.121, 10.517], [9.503, 6.121, 2.61], [6.581, 10.517, 1.564], [8.061, 10.622, 10.126], [0.375, 10.449, 6.566], [7.084, 10.218, 4.597], [6.038, 3.496, 9.359], [7.106, 2.289, 0.853], [7.279, 6.22, 8.764], [7.181, 7.046, 4.73], [0.036, 9.49, 9.812], [1.578, 7.201, 2.758], [0.163, 2.506, 7.284], [4.393, 3.711, 3.458], [7.703, 3.567, 3.627], [3.683, 4.022, 0.57]], "In": [[2.25, 6.835, 10.362], [2.938, 3.902, 8.393], [9.894, 1.2, 1.44], [5.642, 4.826, 6.099], [8.452, 8.828, 7.664], [2.984, 9.767, 8.279], [10.825, 5.721, 8.423], [1.917, 4.706, 5.268], [5.265, 8.519, 6.904], [10.754, 7.459, 5.284], [9.587, 9.112, 2.621], [9.296, 1.23, 4.808], [6.531, 5.758, 1.298], [1.529, 1.423, 10.455]], "O": [[6.012, 3.652, 4.372], [6.475, 6.975, 3.064], [0.248, 10.821, 0.112], [5.123, 4.084, 1.726], [7.567, 6.53, 10.558], [1.755, 7.952, 1.069], [6.313, 9.98, 10.721], [1.897, 5.646, 8.637], [3.115, 0.018, 10.087], [0.948, 10.263, 8.352], [3.451, 5.158, 3.955], [10.828, 1.239, 3.295], [3.222, 8.127, 3.386], [7.609, 5.611, 5.79], [6.408, 7.832, 8.491], [2.957, 2.367, 0.618], [9.397, 7.488, 1.358], [3.31, 2.24, 3.575], [1.583, 6.678, 4.711], [10.281, 0.987, 6.68], [7.136, 8.728, 5.781], [8.431, 1.436, 10.678], [10.862, 2.738, 0.302], [7.87, 10.697, 8.279], [8.018, 2.134, 2.445], [4.395, 4.207, 9.826], [3.214, 8.443, 6.672], [8.96, 6.817, 8.264], [2.274, 5.14, 0.583], [5.68, 1.146, 1.12], [8.464, 10.415, 1.337], [4.963, 10.403, 7.836], [10.12, 5.284, 10.431], [1.628, 10.813, 5.294], [3.512, 8.395, 9.818], [10.808, 5.603, 6.322], [6.013, 9.821, 3.132], [8.859, 10.274, 4.137], [6.561, 4.694, 8.074], [8.941, 3.246, 4.914], [1.038, 2.941, 5.708], [9.057, 7.266, 4.048], [5.803, 1.813, 8.812], [10.254, 8.959, 6.574], [9.877, 3.658, 8.063], [0.301, 5.66, 2.528], [2.917, 10.571, 2.129], [0.449, 8.642, 3.474], [5.28, 6.837, 5.613], [1.53, 2.387, 8.564], [5.02, 7.132, 0.792], [8.189, 4.878, 2.386], [3.701, 4.208, 6.55], [7.216, 3.784, 10.764], [7.122, 0.801, 5.531], [9.171, 9.105, 9.851], [0.256, 7.641, 9.747]], "Zn": [[0.461, 4.545, 0.886], [5.479, 8.179, 10.244], [2.756, 9.547, 0.571], [6.464, 0.707, 7.327], [4.915, 7.991, 2.565], [3.78, 1.239, 1.98], [1.575, 1.594, 4.291], [3.44, 7.217, 5.079], [5.006, 0.391, 9.857], [9.345, 3.399, 10.05], [9.144, 4.567, 6.275], [2.157, 9.818, 3.71]]}}, "structure_relaxed_by_dft": {"cubic_cell_side_angstrom": 10.928, "positions_angstrom": {"Ga": [[9.387, 7.097, 10.485], [9.467, 6.096, 2.62], [6.539, 10.467, 1.562], [8.036, 10.577, 10.121], [0.37, 10.411, 6.541], [7.016, 10.194, 4.581], [6.015, 3.501, 9.334], [7.05, 2.321, 0.887], [7.28, 6.187, 8.713], [7.146, 7.031, 4.694], [0.042, 9.435, 9.774], [1.579, 7.16, 2.732], [0.151, 2.493, 7.253], [4.377, 3.687, 3.445], [7.679, 3.571, 3.65], [3.687, 4.043, 0.573]], "In": [[2.296, 6.791, 10.327], [2.963, 3.817, 8.355], [9.842, 1.209, 1.444], [5.626, 4.799, 6.084], [8.399, 8.805, 7.638], [2.961, 9.735, 8.235], [10.807, 5.693, 8.406], [1.892, 4.688, 5.231], [5.226, 8.483, 6.873], [10.724, 7.426, 5.286], [9.57, 9.096, 2.609], [9.241, 1.226, 4.788], [6.527, 5.716, 1.263], [1.508, 1.404, 10.423]], "O": [[5.982, 3.604, 4.38], [6.469, 6.962, 3.005], [0.21, 10.775, 0.128], [5.156, 4.015, 1.717], [7.54, 6.535, 10.508], [1.716, 7.933, 1.037], [6.27, 9.915, 10.683], [1.905, 5.538, 8.669], [3.081, 10.925, 10.056], [0.933, 10.24, 8.332], [3.419, 5.144, 3.893], [10.782, 1.22, 3.286], [3.214, 8.103, 3.342], [7.583, 5.555, 5.704], [6.404, 7.798, 8.428], [2.984, 2.373, 0.543], [9.377, 7.465, 1.365], [3.288, 2.219, 3.555], [1.588, 6.662, 4.695], [10.207, 0.976, 6.66], [7.097, 8.705, 5.759], [8.378, 1.472, 10.642], [10.834, 2.723, 0.317], [7.835, 10.68, 8.271], [7.98, 2.115, 2.469], [4.394, 4.289, 9.783], [3.175, 8.411, 6.626], [8.949, 6.775, 8.182], [2.285, 5.169, 0.694], [5.64, 1.138, 1.094], [8.421, 10.375, 1.309], [4.937, 10.364, 7.801], [10.079, 5.257, 10.412], [1.649, 10.771, 5.294], [3.524, 8.336, 9.722], [10.809, 5.563, 6.307], [5.934, 9.781, 3.123], [8.788, 10.248, 4.092], [6.579, 4.648, 8.019], [8.951, 3.244, 4.905], [1.039, 2.915, 5.68], [9.027, 7.253, 4.049], [5.69, 1.834, 8.771], [10.191, 8.932, 6.546], [9.828, 3.651, 8.049], [0.308, 5.615, 2.559], [2.846, 10.574, 2.113], [0.455, 8.619, 3.468], [5.269, 6.804, 5.58], [1.524, 2.339, 8.526], [4.956, 7.021, 0.747], [8.164, 4.842, 2.37], [3.675, 4.22, 6.514], [7.189, 3.817, 10.741], [7.083, 0.828, 5.517], [9.13, 9.043, 9.812], [0.284, 7.586, 9.68]], "Zn": [[0.472, 4.523, 0.897], [5.469, 8.119, 10.191], [2.715, 9.519, 0.571], [6.427, 0.731, 7.314], [4.882, 7.929, 2.502], [3.776, 1.247, 1.946], [1.567, 1.579, 4.259], [3.441, 7.177, 5.033], [4.977, 0.373, 9.836], [9.301, 3.382, 10.022], [9.112, 4.563, 6.282], [2.151, 9.782, 3.7]]}}, "run_times": ["melt and quench on the learned potential PET-MAD-S 1.6, 6 runs (97 to 99 atoms): 9,890 to 11,165 s each on 4 vCPUs (AMD EPYC).", "r²SCAN+rVV10 relaxation in VASP, 6 runs (97 to 99 atoms): 663 to 5,143 s each on 16 vCPUs (AMD EPYC, Intel Xeon).", "r²SCAN response to a field in VASP, 4 runs (97 to 99 atoms): 1,417 to 2,449 s each on 16 vCPUs (AMD EPYC, Intel Xeon).", "r²SCAN+rVV10 force constants in VASP, 4 runs (97 to 99 atoms): 1,407 to 1,922 s each on 16 vCPUs (AMD EPYC, Intel Xeon).", "r²SCAN+rVV10 elastic constants in VASP, 6 runs (97 to 99 atoms): 2,157 to 3,658 s each on 16 vCPUs (AMD EPYC, Intel Xeon).", "HSE06 levels in VASP, 4 runs (97 to 99 atoms): 223 to 379 s each on 16 vCPUs (Intel Xeon).", "r²SCAN optical spectrum in VASP, 4 runs (97 to 99 atoms): 1,354 to 1,909 s each on 16 vCPUs (AMD EPYC, Intel Xeon)."]}